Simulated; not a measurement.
{"formula": "CsTcH2F8", "space_group": "P-1", "property": "effective masses", "method": {"name": "r²SCAN without spin–orbit coupling or phonons, as the bare bands' conductivity masses, averaged over each edge's carriers at 300 K", "program": "The DFT code and BoltzTraP2 26.3.1"}, "notes": ["A carrier's mass is the harmonic mean over directions.", "The distance to the next band is the least at one k-point, among the states within 0.1 eV of the edge.", "A density-of-states mass is that of one band with both spins which would hold as many carriers.", "The moments are held in their order, which a real crystal may have lost at 300 K. Another order, even of nearly the same energy, can halve or double a heavy mass.", "Values are capped at 50 mₑ. A heavier mass is only rough, and the interpolation's noise can make it far too light.", "Coordinates of k are in the reciprocal axes of the conventional cell.", "The remaining notes are on the crystal's structure and ground state.", "r²SCAN can choose the wrong magnetic order, or give one to a crystal that really has none."], "caution": "Some of these results are doubtful; see the notes after them.", "values": {"electron_mass_mₑ": "over 50", "electron_masses_by_direction_mₑ": {"at 7° from a": 42, "at 21° from [111]": "over 50", "at 17° from [01−1]": "over 50"}, "electron_density_of_states_mass_mₑ": 20, "effective_density_of_conduction_states_at_300_K_per_cm3": 2.2e+21, "conduction_bottom_at": "Γ", "distance_to_the_next_conduction_band_of_its_spin_eV": 3.85, "distance_to_the_conduction_bottom_of_the_other_spin_eV": 0.88, "hole_mass_mₑ": 47, "hole_masses_by_direction_mₑ": {"at 7° from b": 20, "at 7° from c": "over 50", "at 5° from the normal to the bc plane": "over 50"}, "hole_density_of_states_mass_mₑ": 18, "effective_density_of_valence_states_at_300_K_per_cm3": 2e+21, "valence_top_at": "zone-boundary point k = (0.5, −0.5, 0)", "distance_to_the_next_valence_band_of_its_spin_eV": 0.04, "distance_to_the_valence_top_of_the_other_spin_eV": 2.45}, "structure": {"cell": {"a": 5.6, "b": 5.123, "c": 7.974, "alpha": 87.57, "beta": 117.34, "gamma": 112.22}, "sites": [["Cs", "1a", 0, 0, 0], ["Tc", "1g", 0, -0.5, 0.5], ["H", "2i", 0.4465, 0.3057, 0.8259], ["F", "2i", 0.1406, 0.4271, 0.3455], ["F", "2i", 0.3615, 0.7959, 0.6491], ["F", "2i", 0.1343, 0.2418, 0.6646], ["F", "2i", 0.3733, 0.6606, 1.0604]], "relaxed_in": "r²SCAN", "starting_structure": "a calculated one from the Alexandria database"}, "ground_state": {"method": "r²SCAN", "program": "dft", "energy_above_hull_meV_per_atom": 0, "magnetic_order": "ferromagnetic", "kind_of_order_is_decided_in_this_method": false}, "notes_on_the_results": {"notes": ["Electrons, whose edge lies at Γ: 41.5 mₑ at 7° from a, 190 at 21° from [111] and 630 at 17° from [01−1], with a harmonic mean of 97. Their density-of-states mass, that of one band with both spins which would hold as many carriers as all their valleys do, is 19.5 mₑ. At the edge's own wavevector, the next band of its spin lies 3.94 eV higher. Among the states within 0.1 eV of the edge, that vertical distance falls to about 3.85 eV. The other spin's edge lies about 0.88 eV higher.", "Holes, whose edge lies at the zone-boundary point k = (0.5, −0.5, 0): 19.7 mₑ at 7° from b, 98 at 7° from c and 310 at 5° from the normal to the bc plane, with a harmonic mean of 46.8. Their density-of-states mass, that of one band with both spins which would hold as many carriers as all their valleys do, is 18.2 mₑ. At the edge's own wavevector, the next band of its spin lies 0.14 eV lower. Among the states within 0.1 eV of the edge, that vertical distance falls to about 0.04 eV. The other spin's edge lies about 2.45 eV lower.", "The gap of these bands, 0.67 eV, is well under HSE06's, 2.33, so their edges may be other states than the real ones, or have other shapes.", "The remaining notes are on the crystal's structure and ground state.", "The magnetic order is undecided, since the lowest states are too close to rank with confidence.", "Without a U, the gap in r²SCAN of a compound with moments on an open d shell can be several times too narrow."], "on_the_method": {"known_error": "We have no test on magnets or on bands as narrow as its electrons' and holes', whose masses depend strongly on the functional, and whose real carriers often hop as small polarons."}}, "run_times": {"this_property": ["r²SCAN single point with band energies, 4 runs (12 atoms, 224 k-points, spin-polarised): from 15 s (bands at 162 k-points) to 37 s (bands at 74 k-points) on 16 vCPUs (Intel Xeon), summing to 1.8 min.", "BoltzTraP2, band interpolation and Boltzmann transport (12 atoms, 3 bands, 196 irreducible k-points): 4 s on 4 vCPUs (AMD EPYC).", "Together these used 28 vCPU-minutes."]}}